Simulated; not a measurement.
{"formula": "Rb2MgPo2", "space_group": "Ibam", "property": "orbital make-up of the electronic states", "method": {"name": "r²SCAN+rVV10, with Löwdin's projections of the states", "program": "our DFT code", "known_error": "In our tests on 61 crystals, our DFT code and VASP agreed within 0.05 eV on a centre and 1 point on a share nine times in ten, but another choice of orbitals often changes a share by 10 to 60% of itself, and typically moves a centre by 0.1 eV, or by 0.3 for an early metal's d and 0.7 for a metal's p."}, "notes": ["Our DFT code projects the states on free atoms' orbitals, made orthogonal by Löwdin's method, and our own script averages over energy, so counts and shares are approximate.", "A shell's centre is the mean energy of the middle 80% of its filled states, over all its element's atoms, and its marks are the means around their 10% and 90% points. Its count includes its share of the bonds, so a formally empty shell has one too.", "Energies are from the valence-band top, and states are counted down to −17 eV. A shell may have gaps between its marks, so its centre is a mean and needn't be a level. Weight in a distant band can pull a mark far out, and the centre too.", "The shares of the highest filled and the lowest empty state are means over any states that are degenerate with them. Those within 0.3 eV can differ, since a flatter band nearby can outweigh that state.", "These states are calculated without spin–orbit coupling, which would split Po 6p and Rb 4p.", "The remaining notes are on the crystal's structure and ground state.", "Nearly all the compounds of Po from which the hull is built are copies of like elements' compounds, so a missing competing phase is likelier than usual.", "Without spin–orbit coupling, the gap in r²SCAN+rVV10 of a compound of Pb, Bi or Po can be far wider than the real one, as it is in PbTe and Bi₂Te₃.", "With spin–orbit coupling a gap in r²SCAN+rVV10 is usually too narrow, so it needn't be nearer the real one than the gap without."], "caution": "Some of these results are doubtful; see the notes after them.", "values": {"filled_shells": {"Rb 4p": {"electrons_per_atom": 6.0, "centre_eV": -11.1, "lower_mark_eV": -11.4, "upper_mark_eV": -10.9}, "Po 6p": {"electrons_per_atom": 5.3, "centre_eV": -1.01, "lower_mark_eV": -2.5, "upper_mark_eV": -0.3}}, "shares_within_0.3_eV_of_the_valence_band_top_percent": {"Po 6p": 97, "the rest": 3}, "shares_within_0.3_eV_of_the_conduction_band_bottom_percent": {"Po 6p": 8, "the rest": 92}, "shares_of_the_highest_filled_state_percent": {"Po 6p": 98, "the rest": 2}, "shares_of_the_lowest_empty_state_percent": {"Po 6p": 2, "the rest": 98}}, "structure": {"cell": {"a": 7.848, "b": 14.974, "c": 7.284}, "sites": [["Rb", "8j", 0.1732, 0.3566, 0], ["Mg", "4a", 0, 0, 0.25], ["Po", "8j", 0.1982, 0.1084, 0]], "relaxed_in": "r²SCAN+rVV10", "starting_structure": "a guess, made by putting other elements into another crystal's structure, with its cell estimated from like compounds, by learned potentials and a fit to DFT's volumes"}, "ground_state": {"method": "r²SCAN+rVV10", "program": "our DFT code", "energy_above_hull_meV_per_atom": 0, "magnetic_order": "none"}, "notes_on_the_results": {"notes": ["The highest energy at which Rb 4p holds most of the states is −10.80 eV, and the next band begins 7.85 eV above that.", "The rest of the states lies in shells that aren't named, such as most elements' outer s, or in no orbital, as between the atoms. At the conduction-band bottom it is so large that the named shells are a poor description. Most metals' empty p shells aren't projected on, so their neighbours' counts and shares take in part of that weight."]}, "run_times": {"this_property": ["Our DFT code, r²SCAN+rVV10 single point with density of states (10 atoms, 4×4×4 k-mesh, 9×9×9 k-mesh for the density of states): 47 s on 16 vCPUs (Intel Xeon)."]}}